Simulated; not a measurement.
{"formula": "AlCr5Se8", "space_group": "F-43m", "property": "surface energy and band edges", "of": {"face": "(1 1 1)", "terminations": ["half a plane of Cr, with Al at 0.82 Å beneath it as cut", "half a plane of Cr, with Cr at 0.71 Å and 4 Se at 1.56 Å beneath it as cut"]}, "method": {"name": "r²SCAN on a slab, with HSE06 for the band edges that are marked so", "program": "dft", "known_error": "Magnets with a gap are untested, and on ten faces of other crystals ionisation energies were on average 0.8 eV too low in r²SCAN and 0.4 eV off in HSE06, and up to 1.7 and 1.1 too low."}, "notes": ["The slab was started in the crystal's magnetic order, and no other was tried at the face.", "The band edges given are the crystal's own.", "The surface stress is rough: in our test on one face of a metal, it went from 0.8 to 1.9 N/m with the mesh and the thickness.", "The moments are sizes, for each element's outermost atoms, however deep those lie. Each is within a sphere whose radius is about 0.4 of its atom's shortest bond, so a change in that bond at the face changes the value by that alone.", "The cut leaves half of one plane on each side, and a face that ends in a whole plane can have very different values.", "The cut breaks 8.2 Cr–Se (2.48 to 2.61 Å) and 2.1 Al–Se (2.43 Å) bonds per nm², for the two new faces together.", "The slab's two sides differ, so its energy and stress are their means, and any pair of numbers is in the order of the terminations.", "The slab's atoms weren't shaken in DFT, so any distortion that orders the orbitals at the face may have been missed. In our tests with a U on six faces whose ions have a choice of orbitals, shaking lowered two surface energies, by 12 and 23%.", "The slab is bare and stoichiometric. A learned potential (PET-OMat) chose its cut and starting positions, from which r²SCAN relaxed it, with its middle held. A reconstruction may have been missed.", "The remaining notes are on the crystal's structure and ground state.", "r²SCAN can choose the wrong magnetic order, or give one to a crystal that really has none."], "caution": "Some of these results are doubtful; see the notes after them.", "values": {"mean_surface_energy_J_per_m2": 0.65, "ionisation_energy_eV": [4.99, 5.03], "electron_affinity_eV": [4.53, 4.57], "ionisation_energy_hse06_eV": [5.2, 5.21], "electron_affinity_hse06_eV": [4.34, 4.35], "work_function_eV": [4.73, 4.78], "mean_tensile_surface_stress_averaged_over_directions_N_per_m": 0.5, "outer_atoms_move_out_from_slab_middle_A": [{"Cr": -0.35}, {"Cr": -0.18}], "moment_within_spheres_of_topmost_atoms_μB": [{"Cr": 3.86}, {"Cr": 3.68}], "their_moment_within_spheres_in_the_crystal_μB": [{"Cr": 3.1}, {"Cr": 3.1}]}, "structure": {"cell": {"a": 10.602}, "sites": [["Al", "4a", 0, 0, 0], ["Cr", "4c", 0.25, 0.25, 0.25], ["Cr", "16e", 0.6221, 0.6221, 0.6221], ["Se", "16e", 0.3851, 0.3851, 0.3851], ["Se", "16e", 0.8677, 0.8677, 0.8677]], "relaxed_in": "r²SCAN", "starting_structure": "a calculated one from the Alexandria database", "slab": {"atoms": 84, "thickness_A": 18.4, "surface_cell": {"a": 7.5, "b": 12.98, "gamma": 90.0}}}, "ground_state": {"method": "r²SCAN", "program": "dft", "energy_above_hull_meV_per_atom": 0, "magnetic_order": "ferromagnetic"}, "notes_on_the_results": {"notes": ["Relaxing moves Cr atoms by up to 1.8 Å, so the values are of a face that has rearranged, and may no longer end as it was cut.", "The slab has no gap. That may be because its faces have states of their own or charge passes between them, but also because its d or f electrons have filled other orbitals than in the crystal, so all its values are doubtful.", "HSE06 was run on a mesh that is coarse for a slab with no gap, so its band edges are less sure.", "Another cut of this face gives 0.74 J/m², as the mean of its two sides.", "The remaining notes are on the crystal's structure and ground state.", "Without a U, the gap in r²SCAN of a compound with moments on an open d shell can be several times too narrow."]}, "run_times": {"this_property": ["The learned potential PET-OMat, first guess at the structure, which DFT may not use (14 atoms): 11 s on 4 vCPUs (AMD EPYC).", "The learned potential PET-OMat, screening and relaxations of candidate slabs, 4 runs: from 92 s (at most 96 atoms, 1 face) to 4.2 min (at most 96 atoms, 7 faces) on 16 vCPUs, summing to 9.5 min.", "r²SCAN single point, 30 runs (spin-polarised): from 21 s (28 atoms, 16 k-points, cell with vacuum) to 14 min (84 atoms, 40 k-points, cell with vacuum) on 16 vCPUs, summing to 2.3 h.", "r²SCAN single point, 4 runs (spin-polarised): from 65 s (28 atoms, 9 k-points, cell with vacuum) to 3.1 min (14 atoms, 176 k-points) on 4 vCPUs, summing to 6.5 min.", "r²SCAN relaxation in a fixed cell, 12 runs (spin-polarised, cell with vacuum): from 43 s (28 atoms, 9 k-points, 6 steps) to 12 min (84 atoms, 15 k-points, 7 steps) on 16 vCPUs (AMD EPYC), summing to 49 min.", "HSE06 single point with band energies, 2 runs (14 atoms, 3×3×3 k-mesh, bands at 5 k-points, spin-polarised): 51 to 59 s each on 16 vCPUs (AMD EPYC).", "PBEsol+U single point, 6 runs (14 atoms, 2×2×2 k-mesh, spin-polarised): 7 to 17 s each on 4 vCPUs (AMD EPYC), summing to 77 s.", "PBEsol+U search for the lowest filling of the orbitals (14 atoms, 2×2×2 k-mesh, spin-polarised, light settings): 78 s on 4 vCPUs (AMD EPYC).", "r²SCAN single point with band energies, 2 runs (14 atoms, bands at 1 k-point, spin-polarised): 14 s (3×3×3 k-mesh) and 19 s (4×4×4 k-mesh) on 4 vCPUs (AMD EPYC).", "r²SCAN single point with band energies (42 atoms, 64 k-points, bands at 7 k-points, spin-polarised, cell with vacuum): 2.1 min on 16 vCPUs (AMD EPYC).", "HSE06 single point, 4 runs (spin-polarised, cell with vacuum): from 3.5 min (28 atoms, 9 k-points) to 24 min (56 atoms, 6 k-points) on 16 vCPUs (AMD EPYC), summing to 70 min.", "Together these used 73 vCPU-hours.", "These runs were for 6 cuts of its faces together."]}}